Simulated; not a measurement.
{"formula": "C9H13N5O6", "space_group": "P-1", "property": "effective masses", "method": {"name": "r²SCAN+rVV10 without spin–orbit coupling or phonons, as the bare bands' conductivity masses, averaged over each edge's carriers at 300 K", "program": "The DFT code and BoltzTraP2 26.3.1"}, "notes": ["A carrier's mass is the harmonic mean over directions.", "The distance to the next band is the least at one k-point, among the states within 0.1 eV of the edge.", "A density-of-states mass gives the effective density of states at 300 K, and can lie under the conductivity mass where a band isn't parabolic.", "Values are capped at 50 mₑ. A heavier mass is only rough, and the interpolation's noise can make it far too light.", "Coordinates of k are in the reciprocal axes of the conventional cell.", "The remaining notes are on the crystal's structure and ground state.", "In a crystal of molecules, the gap in r²SCAN+rVV10 was typically 35 to 45% narrower than by G₀W₀ in our tests."], "values": {"electron_mass_mₑ": 5.9, "electron_masses_by_direction_mₑ": {"at 6° from a": 2.5, "at 12° from the normal to the ab plane": 12, "at 13° from the normal to the ac plane": 41}, "electron_density_of_states_mass_mₑ": 5.2, "effective_density_of_conduction_states_at_300_K_per_cm3": 2.9e+20, "conduction_bottom_at": "zone-boundary point k = (0, 0.5, 0)", "distance_to_the_next_conduction_band_eV": 0.3, "hole_mass_mₑ": 6.7, "hole_masses_by_direction_mₑ": {"at 8° from a": 3.1, "at 6° from c": 9.2, "normal to the ac plane": "over 50"}, "hole_density_of_states_mass_mₑ": 7.3, "effective_density_of_valence_states_at_300_K_per_cm3": 5e+20, "valence_top_at": "zone-boundary point k = (0.5, 0, −0.5)", "distance_to_the_next_valence_band_eV": 0.15}, "structure": {"cell": {"a": 6.806, "b": 8.094, "c": 11.496, "alpha": 111.8, "beta": 91.27, "gamma": 103.98}, "sites": [["C", "2i", 0.0209, 0.2099, 0.2941], ["C", "2i", 0.0904, 0.4736, 0.2413], ["C", "2i", 0.0875, 0.9891, 0.7458], ["C", "2i", 0.1311, 0.3177, 0.4138], ["C", "2i", 0.1989, 0.5864, 0.3579], ["C", "2i", 0.2235, 0.5085, 0.4469], ["C", "2i", 0.2923, 0.7874, 0.384], ["C", "2i", 0.3372, 0.6237, 0.57], ["C", "2i", 0.4694, 0.5757, 0.8524], ["H", "2i", 0.023, 0.0494, 0.6892], ["H", "2i", 0.0734, 0.789, 0.8757], ["H", "2i", 0.0681, 0.5224, 0.1676], ["H", "2i", 0.08, 0.0653, 0.8455], ["H", "2i", 0.2277, 0.3231, 0.571], ["H", "2i", 0.2491, 1.0067, 0.7328], ["H", "2i", 0.228, 0.8194, 0.3096], ["H", "2i", 0.2581, 0.8774, 0.474], ["H", "2i", 0.3558, 0.1725, 0.0251], ["H", "2i", 0.4061, 0.3488, 0.9659], ["H", "2i", 0.4116, 0.7687, 0.5903], ["H", "2i", 0.4582, 0.2487, 0.6901], ["H", "2i", 0.482, 0.2043, 0.2107], ["O", "2i", 0.1401, 0.232, 0.4918], ["O", "2i", 0.1658, 0.7031, 0.0569], ["O", "2i", 0.2244, 0.9415, 1.0063], ["O", "2i", 0.3835, 0.9595, 0.1784], ["O", "2i", 0.3853, 0.4103, 0.8267], ["O", "2i", 0.492, 0.1707, 0.6094], ["N", "2i", 0.0086, 0.2928, 0.2135], ["N", "2i", 0.258, 0.8653, 0.0816], ["N", "2i", 0.3507, 0.5505, 0.6517], ["N", "2i", 0.4169, 0.3075, 0.0392], ["N", "2i", 0.4536, 0.656, 0.7654]], "relaxed_in": "r²SCAN+rVV10", "starting_structure": "a measured one from the Crystallography Open Database"}, "ground_state": {"method": "r²SCAN+rVV10", "program": "dft", "energy_above_hull_meV_per_atom": 307, "magnetic_order": "none"}, "notes_on_the_results": {"notes": ["Holes, whose edge lies at the zone-boundary point k = (0.5, 0, −0.5): 3.09 mₑ at 8° from a, 9.20 at 6° from c and 61 normal to the ac plane, with a harmonic mean of 6.69. Their density-of-states mass, with all bands and valleys, is 7.34 mₑ. At the edge's own wavevector, the next band lies 0.32 eV lower. Among the states within 0.1 eV of the edge, that vertical distance falls to about 0.15 eV.", "The remaining notes are on the crystal's structure and ground state.", "Its volume ends 7% smaller than in the measured structure from which it began. The calculation leaves out thermal and zero-point expansion."], "on_the_method": {"known_error": "We have no test on crystals of molecules or on bands as narrow as its electrons' and holes', whose masses depend strongly on the functional, and whose real carriers often hop as small polarons."}}, "run_times": {"this_property": ["r²SCAN+rVV10 single point with band energies, 5 runs (66 atoms, 18 k-points): from 5 s (bands at 1 k-point) to 69 s (bands at 298 k-points) on 16 vCPUs (Intel Xeon), summing to 3.6 min.", "BoltzTraP2, band interpolation and Boltzmann transport (66 atoms, 5 bands, 309 irreducible k-points): 3 s on 4 vCPUs (Intel Xeon).", "Together these used 58 vCPU-minutes."]}}